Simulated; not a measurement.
{"formula": "MgAg", "space_group": "Pm-3m", "property": "the elastic constants, and the bulk, shear and Young's moduli", "method": {"name": "small strains, starting from the crystal as relaxed in PBEsol", "program": "our DFT code", "run_in": "PBEsol", "as_run": ["Our DFT code strained the relaxed crystal, in PBEsol."], "in_general": "The cell is strained slightly along each independent direction, its atoms are relaxed, and the elastic constants are read from the stresses, in the ground state's own method and magnetic order. The moduli are Hill's means for a dense polycrystal at 0 K. They say how a perfect crystal gives at first, and nothing of when it yields or breaks. Our DFT code, VASP or ABINIT gives the forces and stresses, and our own scripts fit the constants to them. Outside our DFT code they also relax the atoms, and they correct VASP's stress for its cutoff."}, "notes": ["Our DFT code strained the relaxed crystal, in PBEsol."], "caution": "Some of these results are doubtful; see the notes after them.", "values": {"bulk_modulus_in_GPa": 73, "shear_modulus_in_GPa": 32, "Young's_modulus_in_GPa": 83}, "structure": {"cell": {"a": 3.283}, "sites": [["Mg", "1a", 0, 0, 0], ["Ag", "1b", 0.5, 0.5, 0.5]], "relaxed_in": "PBEsol", "starting_structure": "a measured one from the Crystallography Open Database"}, "notes_on_the_results": {"notes": ["Elastic constants in GPa (atoms relaxed under strains of about 2%): C₁₁ = 90.6, C₁₂ = 64.3, C₄₄ = 56.2.", "A polycrystal, by Hill's mean: bulk modulus 73.1 GPa, shear modulus 31.7 GPa, Young's modulus 83.0 GPa, Poisson's ratio 0.31. The crystal is so anisotropic that the mean is only a rough guide, since Reuss's and Voigt's bounds put the shear modulus between 24.4 and 39.0 GPa."]}, "run_times": {"this_calculation": ["Our DFT code, PBEsol relaxation in a fixed cell for the elastic constants, 2 runs (2 atoms, 25×25×25 k-mesh, 1 step): 3 to 6 s each on 16 vCPUs."]}}